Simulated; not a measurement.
{"formula": "Dy3SbO3", "space_group": "C2/m", "property": "electronic permittivity and Born charges", "method": {"name": "HSE06 perturbation theory, with the ions held, on the structure from r²SCAN", "program": "our DFT code", "known_error": "In our tests of HSE06 on 19 crystals without moments, the electronic permittivity was typically 2% from the measured one, and at worst 35% too low, but no tested crystal had 4f in the core."}, "notes": ["The structure's stability wasn't tested in HSE06.", "The values leave out spin–orbit coupling.", "The remaining notes are on the crystal's structure and ground state.", "Dy is calculated as trivalent, with its 4f electrons held in the core, so their moment and levels are left out. Its PAW file is pslibrary's, regenerated with an added f projector that was set by agreement with VASP.", "The ground state's values with spin–orbit coupling are our DFT code's without it, plus the changes that VASP finds in r²SCAN, since our DFT code can't add it with our PAW files that hold 4f electrons in the core."], "caution": "Some of these results are doubtful; see the notes after them.", "structure": {"cell": {"a": 13.045, "b": 3.853, "c": 11.672, "beta": 118.55}, "sites": [["Dy", "4i", 0.1203, 0, 0.4414], ["Dy", "4i", 0.129, 0, 0.9001], ["Dy", "4i", 0.3442, 0, 0.7934], ["Sb", "4i", 0.3802, 0, 0.3189], ["O", "4i", 0.063, 0, 0.195], ["O", "4i", 0.3106, 0, 0.5908], ["O", "4i", 0.3376, 0, 0.9865]], "relaxed_in": "r²SCAN", "starting_structure": "a calculated one from the Materials Project"}, "values": {"electronic_permittivity": null, "refractive_index": null, "principal_refractive_indices": null, "birefringence": null, "reflectance_below_the_gap": null, "electronic_polarisability_Å3_per_formula_unit": null, "electronic_permittivity_tensor": null, "born_charges_e": null}, "ground_state": {"method": "r²SCAN", "program": "our DFT code", "energy_above_hull_meV_per_atom": 34, "magnetic_order_without_4f_moments": "none"}, "notes_on_the_results": {"notes": ["The numbers that follow are only as calculated, and are too unsure to count as results. The response to a field didn't converge with the k-points of our usual mesh, and no finer one was run.", "Electronic permittivity ε∞, with the ions held: 8.84 along b, and from 5.88 to 6.55 in the plane of a and c, with a mean of 7.09. Well below the gap and above the vibrations, the mean gives a refractive index of 2.663, and the birefringence is 0.549.", "Born charges in e, as means over directions, with their range over an element's sites: Dy +3.93 to +4.20, Sb −2.90, O −3.35 to −3.02.", "Where the gap without exact exchange is narrow or closed, as it is here, HSE06's electronic permittivity can be far off.", "The remaining notes are on the crystal's structure and ground state.", "At its size, the gap in r²SCAN is typically 20 to 40% too narrow, by our tests, and can be under half the real one."]}, "run_times": {"this_property": ["Our DFT code, HSE06 single point (14 atoms, 36 k-points): 1.8 min on 16 vCPUs (AMD EPYC).", "Our DFT code, HSE06 DFPT permittivity and Born charges with their ground state (14 atoms, 36 k-points): 13 min on 32 vCPUs (Intel Xeon).", "Our DFT code, r²SCAN DFPT permittivity and Born charges with their ground state, 2 runs (14 atoms): 87 s (36 k-points) and 20 min (108 k-points, 1,152-point k-mesh for the field's response in a reduced basis) on 16 vCPUs (Intel Xeon).", "Together these used 13 vCPU-hours."]}}